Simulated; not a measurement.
{"formula": "Au6Sn2Si", "space_group": "P2_1/c", "property": "Mössbauer parameters", "of": {"nucleus": "197Au"}, "method": {"name": "r²SCAN", "program": "dft", "known_error": "Those of linear gold(I) were 11 to 38% too small, and those of square-planar gold(III) up to 1.9 mm/s off, most of all where the measured one is near zero."}, "notes": ["Spin–orbit coupling is left out, which can move the gradients at and beside Au and Sn. In our tests it moved some heavy elements' by next to nothing, and Bi's in Bi₂Se₃ by over half.", "Where the asymmetry is near 1, the signs and Vzz's axis say little."], "values": {"sites": {"Au1": {"isomer_shift_mm_per_s": null, "quadrupole_splitting_mm_per_s": -1.49, "Vzz_1e21_V_per_m2": -13.2, "asymmetry": 0.63, "Vzz_axis": "towards a neighbouring Si"}, "Au2": {"isomer_shift_mm_per_s": null, "quadrupole_splitting_mm_per_s": 0.8, "Vzz_1e21_V_per_m2": 6.64, "asymmetry": 0.94, "Vzz_axis": "at 79° to its shortest bond (to Si)"}, "Au3": {"isomer_shift_mm_per_s": null, "quadrupole_splitting_mm_per_s": -0.89, "Vzz_1e21_V_per_m2": -8.2, "asymmetry": 0.33, "Vzz_axis": "towards a neighbouring Au"}}}, "structure": {"cell": {"a": 5.153, "b": 7.528, "c": 9.714, "beta": 105.53}, "sites": [["Au", "4e", 0.0272, 0.0726, 0.2493], ["Au", "4e", 0.1206, 0.6753, 0.9967], ["Au", "4e", 0.371, 0.1689, 0.9404], ["Sn", "4e", 0.4624, 0.0843, 0.6721], ["Si", "2a", 0, 0, 0]], "relaxed_in": "r²SCAN", "starting_structure": "a calculated one from the Alexandria database"}, "ground_state": {"method": "r²SCAN", "program": "dft", "energy_above_hull_meV_per_atom": 95, "magnetic_order": "none"}, "notes_on_the_results": {"notes": ["The parameters are for atoms at rest. Velocities are for the γ ray of 77.3 keV. The splitting has the sign of eQVzz, for the ground level's tabulated quadrupole moment Q of +547 mb (Stone, IAEA, INDC(NDS)-0833, 2021). A site's number counts its element's sites in the structure's order.", "At Au1 the isomer shift comes out as +2.31 mm/s.", "At Au2 the isomer shift comes out as +1.79 mm/s.", "At Au3 the isomer shift comes out as +2.01 mm/s.", "By Löwdin's projections in the DFT code, Au1's d orbitals hold 9.69 electrons, and dxy + dx²−y² − (dxz + dyz)/2 − dz² is +0.08, with z along the axis of Vzz; Au2's d orbitals hold 9.66 electrons, and dxy + dx²−y² − (dxz + dyz)/2 − dz² is −0.06, with z along the axis of Vzz; Au3's d orbitals hold 9.65 electrons, and dxy + dx²−y² − (dxz + dyz)/2 − dz² is +0.05, with z along the axis of Vzz. These counts move charge from anions to cations, so they compare only between sites with like neighbours, and to about 0.03 electron. A positive imbalance makes Vzz more positive, but uneven p orbitals, which aren't counted, often outweigh it.", "The isomer shift is against a source in Pt, from the density at the nucleus by a straight line that is fitted to the measured shifts of 12 sites. It misses those by nearly a fifth of their range, so the shift isn't given as a value."]}, "run_times": {"this_property": ["r²SCAN single point with electric field gradients (18 atoms, 588 k-points): 46 s on 16 vCPUs (Intel Xeon).", "r²SCAN single point with electric field gradients on a coarser k-mesh as a check (18 atoms, 240 k-points): 66 s on 4 vCPUs (Intel Xeon).", "r²SCAN single point (18 atoms, 240 k-points): 29 s on 16 vCPUs (AMD EPYC).", "Together these used 24 vCPU-minutes."]}}